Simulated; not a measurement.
{"formula": "HfNi2Sn2", "space_group": "P4/nmm", "property": "band gap", "method": {"name": "HSE06, without phonons or spin–orbit coupling", "program": "dft", "known_error": "In our tests HSE06 closed several narrow gaps, of up to 0.3 eV, and an optical one of 0.75 eV. A zero can also be false where the real crystal has a lower symmetry."}, "structure": {"origin_choice": 2, "cell": {"a": 4.135, "c": 10.532}, "sites": [["Hf", "2c", 0.25, 0.25, 0.2018], ["Ni", "2a", 0.75, 0.25, 0], ["Ni", "2c", 0.25, 0.25, 0.6393], ["Sn", "2b", 0.75, 0.25, 0.5], ["Sn", "2c", 0.25, 0.25, 0.8664]], "relaxed_in": "r²SCAN", "starting_structure": "a guess, made by putting other elements into a known structure and scaling its cell"}, "values": {"band_gap_eV": 0.0, "band_gap_with_spin_orbit_eV": null}, "ground_state": {"method": "r²SCAN", "program": "dft", "energy_above_hull_meV_per_atom": 355, "band_gap_eV": 0.0, "band_gap_with_spin_orbit_eV": 0.0, "magnetic_order": "none"}, "notes_on_the_results": {"notes": ["HSE06 with spin–orbit coupling wasn't run, since so plain a metal would have no gap with it either."]}, "run_times": {"this_property": ["HSE06 single point with band energies (10 atoms, 147 k-points, bands at 9 k-points): 57 s on 16 vCPUs (AMD EPYC)."]}}